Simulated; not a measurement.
{"formula": "YGa2Bi", "space_group": "P4/mmm", "property": "Bader charges", "method": {"name": "r²SCAN, with Bader's analysis of the density", "program": "our DFT code", "known_error": "In our tests on over 100 crystals, our DFT code's and VASP's mean charges of an element differed by 0.01 e in the median, and by about 0.3 e at most, in perchlorates, where our DFT code's match a calculation with all the electrons."}, "notes": ["A Bader charge is not an oxidation state: in a salt it's usually smaller, and in an alloy it also counts how the atoms share the space.", "Our own script averages the atoms' charges, and gives any maximum of the density on a bond between two like atoms of a non-metal or metalloid to those atoms.", "Electrons between the atoms, as in an electride, count as an atom's unless the density has a maximum there.", "The values leave out spin–orbit coupling."], "values": {"mean_charges_e": {"Y": 1.57, "Ga": -0.45, "Bi": -0.66}, "mean_basin_volumes_Å3": {"Y": 16.6, "Ga": 22.7, "Bi": 30.4}}, "structure": {"cell": {"a": 4.598, "c": 4.37}, "sites": [["Y", "1a", 0, 0, 0], ["Ga", "2e", 0, 0.5, 0.5], ["Bi", "1c", 0.5, 0.5, 0]], "relaxed_in": "r²SCAN", "starting_structure": "a calculated one from the Alexandria database"}, "ground_state": {"method": "r²SCAN", "program": "our DFT code", "energy_above_hull_meV_per_atom": 166, "magnetic_order": "none"}, "run_times": {"this_property": ["Our DFT code, r²SCAN single point with Bader charges (4 atoms, 2,200 k-points): 28 s on 4 vCPUs (Intel Xeon)."]}}